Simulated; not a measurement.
{"formula": "Ba2GaSbN", "space_group": "P2_1/m", "property": "Bader charges", "method": {"name": "r²SCAN+rVV10, with Bader's analysis of the density", "program": "our DFT code", "known_error": "In our tests on over 100 crystals, our DFT code's and VASP's mean charges of an element differed by 0.01 e in the median, and by about 0.3 e at most, in perchlorates, where our DFT code's match a calculation with all the electrons."}, "notes": ["Sites are numbered by element in the order of the structure's list, and are given only where an element's atoms differ by 0.05 e or more.", "A Bader charge is not an oxidation state: in a salt it's usually smaller, and in an alloy it also counts how the atoms share the space.", "Our own script averages the atoms' charges, and gives any maximum of the density on a bond between two like atoms of a non-metal or metalloid to those atoms.", "Electrons between the atoms, as in an electride, count as an atom's unless the density has a maximum there.", "The values leave out spin–orbit coupling."], "structure": {"cell": {"a": 7.296, "b": 4.294, "c": 9.782, "beta": 111.76}, "sites": [["Ba", "2e", 0.203, 0.25, 0.3778], ["Ba", "2e", 0.2066, 0.25, 0.9745], ["Ga", "2e", 0.5471, 0.25, 0.7352], ["Sb", "2e", 0.683, 0.25, 0.2929], ["N", "2e", 0.8195, 0.25, 0.8414]], "relaxed_in": "r²SCAN+rVV10", "starting_structure": "a calculated one from the Alexandria database"}, "values": {"mean_charges_e": {"Ba": 1.28, "Ga": 0.24, "Sb": -1.12, "N": -1.68}, "charges_of_unlike_sites_e": {"Ba1": 1.25, "Ba2": 1.31}, "mean_basin_volumes_Å3": {"Ba": 28.9, "Ga": 20.5, "Sb": 44.9, "N": 19.2}}, "ground_state": {"method": "r²SCAN+rVV10", "program": "our DFT code", "energy_above_hull_meV_per_atom": 127, "magnetic_order": "none"}, "run_times": {"this_property": ["Our DFT code, r²SCAN+rVV10 single point with Bader charges (10 atoms, 320 k-points): 19 s on 16 vCPUs (Intel Xeon)."]}}